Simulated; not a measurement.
{"material": "Ti₅Si₃ on InGaP₂(001)", "family": "semiconductors under one contact", "design": {"semiconductor": "InGaP2", "face": "(001)", "contact": "Ti5Si3"}, "name": "Ti₅Si₃ on InGaP₂(001)", "semiconductor": "InGaP2", "semiconductor_face": "(001)", "contact": "Ti5Si3", "contact_structure": "Mn₅Si₃ type", "contact_space_group": "P6_3/mcm", "spin": "none, so any magnetic order is left out", "terminating_element": null, "segregated_element": null, "method": "Periodic cells of alternating semiconductor and contact, each with two interfaces and its own orientation of the contact, which takes the strain. The learned potential PET-MAD chose each cell's endings and arrangement. Our DFT code then relaxed all but the semiconductor's middle in r²SCAN (PAW, 480 eV). A barrier joins r²SCAN's Fermi level to the bulk's HSE06 band edges through the electrostatic potential in that middle, with spin–orbit coupling in the valence edge. It and the interface energy are means of the cell's two interfaces. The interface energy is against the bulk semiconductor and the strained contact, whose strain energy is the learned potential's, at the chemical potentials given, which are in the middle of any range that is left free, and against the pure element for any added atoms. That with no reservoir has each cell at the potentials that favour it least, of those that the two crystals allow with the difference between the two mixed elements held as given. A relaxation has settled once its forces are under 0.12 eV/Å and the next step promises under 0.03 eV, or once they are under 0.35 eV/Å and two steps have gained under 0.03 eV.", "check_against_measurements": {"summary": "The calculated electron barriers were compared with 84 published values, for cleanly laid metals and a few silicides on 16 semiconductors, and their difference between two semiconductors under one contact was 0.42 eV off (root mean square), or 0.38 eV without two partly finished cases. Diamond, SiC, GaN and ZnO were then set aside, as their barriers had been 0.6 to 1.2 eV off in separate checks of changing the contact, and on the other eleven it was 0.30 eV off, against 0.58 eV for predicting none, with barriers that were 0.16 eV too low on average, and nearly 0.4 eV on ZnS, ZnTe and CdTe. The difference between two contacts on one III–V crystal was worse than predicting none, and so was that between two nitrides or other such compounds on Si or Ge. On Ge, counting a later comparison, six of the seven contacts that were calculated under 0.35 eV measure 0.49 to 0.60. The ordered alloys, InAs, GaSb, AlSb, AlP, BP, BAs, BeTe, CdSe, the polar faces of CdS, compound contacts on any of these but Si and Ge, hole barriers, interface energies and the effect of changing the face are unchecked.", "properties": {"electron barrier": {"bar": "missed, with an error in a change of 0.42 eV, against a bar of 0.40 and 1.50 for predicting no change, once two partly finished cases are counted", "least_change_taken_as_resolved": "0.45 eV"}}, "failed": {"a barrier's change between two contacts on one III–V crystal": "an error in a change of 0.22 eV, against a bar of 0.40 and 0.17 for predicting no change", "a barrier's change between two nitrides or other such compounds on Si or Ge": "an error in a change of 0.36 eV, against a bar of 0.40 and 0.26 for predicting no change"}}, "notes": ["with one cell, the barrier is that of the arrangement found, and another search could give a different one", "every interface is clean and at 0 K; the search lets the outer 3 to 4 Å of each crystal mix, which for a reactive metal can take up most or all of the contact, as that may be only 11 Å thick", "the search is short and can miss the lowest arrangement, and the barriers have no image lowering or band bending", "the k-mesh is shifted to leave out the zone's centre, so states at a band's very edge aren't sampled; a negative barrier means that the Fermi level lies in the band, and its size is rough", "VASP supplied the band edges' small steps from the k-mesh to the true extrema, and the spin–orbit shift", "the two mixed elements' chemical potentials differ as the energies of formation of InP and GaP do, or as nearly as the contact allows", "InGaP₂ is an ordered crystal, which stands for the alloy with equal parts"], "caution": "Some of these results are doubtful; see the notes after them.", "electron_barrier_eV": 0.84, "hole_barrier_eV": 0.89, "hse06_band_gap_eV": 1.73, "interface_energy_J_per_m2": 0.25, "interface_energy_with_no_reservoir_J_per_m2": 0.88, "values_are": "means over the cells", "cells_without_a_result": 0, "barrier_standard_error_eV": 0.25, "barrier_standard_error_is": "from the difference between a cell's two interfaces", "chemical_potentials_against_the_elements_eV": {"In": -0.35, "Ga": -0.64, "P": -0.35, "Ti": -0.65, "Si": -1.08}, "cells": [{"contact_face": "(11-21)", "contact_strains_percent": [0.1, -1.9], "area_angstrom2": 80.1, "formula": "Ga20In20P45Si24Ti47", "electron_barrier_eV": 0.84, "hole_barrier_eV": 0.89, "interface_energy_J_per_m2": 0.25, "rough_electron_barriers_at_the_semiconductors_upper_and_lower_faces_from_the_field_in_its_middle_eV": [0.59, 1.09], "k_mesh": [4, 4, 1], "largest_force_eV_per_angstrom": 0.093, "relaxation_settled": true, "thickest_mixed_layer_angstrom": 0.3, "contact_atoms": 71, "contact_atoms_over_3.6_angstrom_from_the_semiconductors": 38, "structure_from_the_learned_potential": {"lattice_angstrom": [[4.002, 8.004, 0.0], [-8.004, 4.002, 0.0], [2.818, 0.807, 37.631]], "species": ["Ti", "Ti", "Ti", "Ti", "Ti", "Ti", "Ti", "Si", "Si", "Si", "Ti", "Ti", "Si", "Si", "Si", "Ti", "Ti", "Ti", "Ti", "Ti", "Ti", "Ti", "P", "Ti", "P", "P", "P", "P", "In", "In", "In", "In", "In", "P", "P", "P", "P", "P", "Ga", "Ga", "Ga", "Ga", "Ga", "P", "P", "P", "P", "P", "In", "In", "In", "In", "In", "P", "P", "P", "P", "P", "Ga", "Ga", "Ga", "Ga", "Ga", "P", "P", "P", "P", "P", "In", "In", "In", "In", "In", "P", "P", "P", "P", "P", "Ga", "Ga", "Ga", "Ga", "Ga", "P", "P", "P", "P", "P", "In", "In", "In", "In", "In", "P", "P", "P", "P", "P", "Ga", "Ga", "Ga", "Ga", "Ga", "P", "P", "P", "P", "P", "Ti", "Ti", "Ti", "Ti", "Ti", "Ti", "Ti", "Si", "Si", "Si", "Ti", "Ti", "Si", "Si", "Si", "Ti", "Ti", "Ti", "Ti", "Ti", "Ti", "Ti", "Ti", "Si", "Si", "Si", "Ti", "Ti", "Si", "Si", "Si", "Ti", "Ti", "Ti", "Ti", "Ti", "Ti", "Ti", "Ti", "Si", "Si", "Si", "Ti", "Ti", "Si", "Si", "Si", "Ti"], "cartesian_positions_angstrom": [[0.923, 4.348, -15.895], [-4.154, 9.32, -15.883], [-1.145, 1.995, -15.886], [-1.129, 8.674, -15.846], [-6.139, 5.359, -15.847], [-3.148, 6.337, -15.799], [-3.788, 3.361, -15.062], [-1.452, 4.338, -14.756], [-2.242, 10.765, -14.746], [1.056, 8.772, -14.472], [3.544, 8.007, -14.414], [-0.472, 6.677, -14.34], [2.032, 5.92, -14.24], [0.543, 2.458, -14.002], [-2.757, 8.002, -13.937], [-5.156, 7.37, -13.56], [-5.938, 4.548, -12.877], [-1.797, 2.305, -12.826], [-2.639, 5.476, -12.807], [-0.82, 9.34, -12.815], [0.202, 4.657, -12.682], [-3.7, 10.054, -12.68], [-3.888, 3.486, -12.45], [1.622, 7.423, -12.149], [-0.168, 0.376, -11.984], [-0.761, 6.972, -11.857], [2.38, 4.976, -11.706], [-1.313, 3.868, -11.023], [-5.989, 6.039, -10.328], [-2.054, 9.89, -10.144], [-2.06, 1.522, -9.88], [-1.976, 5.914, -9.656], [1.98, 6.454, -9.512], [0.077, 1.971, -8.472], [-0.105, 10.0, -8.409], [-4.141, 6.053, -8.407], [-3.877, 10.02, -8.302], [-0.025, 5.994, -8.106], [-4.024, 4.004, -7.094], [-4.013, 8.011, -7.025], [0.108, 0.049, -7.042], [-0.02, 3.888, -7.018], [-0.034, 8.076, -6.954], [-5.954, 4.01, -5.698], [1.99, 3.988, -5.716], [2.046, 8.026, -5.74], [-2.035, 3.983, -5.739], [-2.031, 8.005, -5.686], [-2.001, 10.005, -4.164], [-6.003, 6.003, -4.164], [2.001, 6.003, -4.164], [-2.001, 2.001, -4.164], [-2.001, 6.003, -4.164], [0.0, 10.005, -2.616], [-4.002, 6.003, -2.616], [-4.002, 10.005, -2.616], [0.0, 2.001, -2.616], [0.0, 6.003, -2.616], [-4.002, 4.002, -1.308], [-4.002, 8.004, -1.308], [0.0, 0.0, -1.308], [0.0, 4.002, -1.308], [0.0, 8.004, -1.308], [-6.003, 4.002, 0.0], [2.001, 4.002, 0.0], [2.001, 8.004, 0.0], [-2.001, 4.002, 0.0], [-2.001, 8.004, 0.0], [-2.001, 10.005, 1.549], [-6.003, 6.003, 1.549], [2.001, 6.003, 1.549], [-2.001, 2.001, 1.549], [-2.001, 6.003, 1.549], [0.0, 10.005, 3.098], [-4.002, 6.003, 3.098], [-4.002, 10.005, 3.098], [0.0, 2.001, 3.098], [0.0, 6.003, 3.098], [-4.002, 4.002, 4.406], [-4.002, 8.004, 4.406], [0.0, 0.0, 4.406], [0.0, 4.002, 4.406], [0.0, 8.004, 4.406], [-6.004, 3.988, 5.724], [1.999, 4.029, 5.744], [2.007, 7.976, 5.733], [-1.999, 3.983, 5.732], [-2.005, 8.019, 5.668], [-1.982, 6.044, 7.197], [-6.021, 6.005, 7.244], [-2.03, 9.968, 7.251], [-2.004, 1.968, 7.274], [2.042, 6.011, 7.348], [-3.979, 5.998, 8.769], [-0.044, 6.132, 8.815], [0.006, 1.932, 8.848], [-0.034, 9.969, 8.836], [-3.931, 9.89, 8.925], [-0.354, 4.035, 9.899], [-4.076, 4.007, 10.049], [-7.819, 3.936, 10.214], [-4.236, 7.795, 10.289], [0.088, 8.085, 10.328], [-2.147, 3.727, 11.405], [-5.848, 4.247, 11.634], [2.604, 7.234, 11.838], [0.856, 4.756, 11.828], [-2.245, 7.788, 12.148], [-2.235, 1.435, 12.536], [-6.287, 6.664, 12.544], [-3.428, 5.699, 12.641], [-4.425, 8.962, 12.653], [0.012, 6.924, 12.717], [-1.231, 9.962, 12.709], [-0.909, 3.99, 13.586], [-3.373, 3.283, 13.914], [1.422, 4.899, 14.046], [-0.097, 1.524, 14.036], [-5.637, 4.615, 14.156], [2.442, 7.365, 14.253], [-3.103, 10.453, 14.31], [-4.618, 6.97, 14.568], [0.214, 8.636, 14.592], [-2.251, 7.929, 14.876], [-2.941, 5.011, 15.69], [0.064, 6.046, 15.742], [-4.982, 2.655, 15.754], [-4.876, 9.343, 15.765], [-1.898, 2.041, 15.774], [1.025, 3.005, 15.789], [-7.604, 4.015, 16.372], [-5.34, 5.02, 16.763], [1.994, 7.455, 16.818], [-2.734, 9.411, 17.136], [-0.246, 8.695, 17.224], [-4.297, 7.341, 17.209], [-1.812, 6.621, 17.326], [-3.246, 3.052, 17.683], [1.493, 4.634, 17.696], [-0.96, 4.086, 18.007], [-6.66, 6.053, 18.718], [-1.594, 1.077, 18.742], [-3.637, 5.404, 18.736], [0.384, 6.746, 18.752], [-4.592, 10.104, 18.763], [-5.661, 3.07, 18.747], [-2.29, 8.072, 19.493], [-0.005, 9.098, 19.823], [-4.739, 7.531, 19.803], [-1.449, 5.543, 20.175], [1.039, 4.794, 20.281], [-2.992, 3.447, 20.279], [-0.507, 2.702, 20.364], [2.073, 7.134, 20.706], [-5.223, 4.705, 20.664], [-7.642, 4.122, 21.028]]}, "structure_relaxed_in_r2scan": {"lattice_angstrom": [[4.002, 8.004, 0.0], [-8.004, 4.002, 0.0], [2.801, 0.852, 37.621]], "species": ["Ti", "Ti", "Ti", "Ti", "Ti", "Ti", "Ti", "Si", "Si", "Si", "Ti", "Ti", "Si", "Si", "Si", "Ti", "Ti", "Ti", "Ti", "Ti", "Ti", "Ti", "P", "Ti", "P", "P", "P", "P", "In", "In", "In", "In", "In", "P", "P", "P", "P", "P", "Ga", "Ga", "Ga", "Ga", "Ga", "P", "P", "P", "P", "P", "In", "In", "In", "In", "In", "P", "P", "P", "P", "P", "Ga", "Ga", "Ga", "Ga", "Ga", "P", "P", "P", "P", "P", "In", "In", "In", "In", "In", "P", "P", "P", "P", "P", "Ga", "Ga", "Ga", "Ga", "Ga", "P", "P", "P", "P", "P", "In", "In", "In", "In", "In", "P", "P", "P", "P", "P", "Ga", "Ga", "Ga", "Ga", "Ga", "P", "P", "P", "P", "P", "Ti", "Ti", "Ti", "Ti", "Ti", "Ti", "Ti", "Si", "Si", "Si", "Ti", "Ti", "Si", "Si", "Si", "Ti", "Ti", "Ti", "Ti", "Ti", "Ti", "Ti", "Ti", "Si", "Si", "Si", "Ti", "Ti", "Si", "Si", "Si", "Ti", "Ti", "Ti", "Ti", "Ti", "Ti", "Ti", "Ti", "Si", "Si", "Si", "Ti", "Ti", "Si", "Si", "Si", "Ti"], "cartesian_positions_angstrom": [[0.936, 4.341, -15.902], [-4.14, 9.319, -15.863], [-1.141, 1.98, -15.873], [-1.116, 8.662, -15.837], [-6.131, 5.324, -15.836], [-3.136, 6.31, -15.795], [-3.772, 3.357, -15.043], [-1.427, 4.316, -14.74], [-2.225, 10.744, -14.716], [1.066, 8.755, -14.45], [3.558, 8.015, -14.386], [-0.477, 6.674, -14.308], [2.021, 5.935, -14.236], [0.548, 2.477, -14.014], [-2.74, 7.983, -13.935], [-5.155, 7.407, -13.594], [-5.93, 4.567, -12.906], [-1.753, 2.287, -12.813], [-2.651, 5.491, -12.813], [-0.814, 9.344, -12.801], [0.244, 4.649, -12.633], [-3.701, 10.015, -12.672], [-3.87, 3.481, -12.451], [1.616, 7.416, -12.118], [-0.142, 0.328, -11.935], [-0.764, 6.944, -11.824], [2.415, 4.921, -11.633], [-1.349, 3.875, -11.035], [-5.986, 6.147, -10.383], [-2.044, 9.866, -10.148], [-2.087, 1.497, -9.908], [-1.994, 5.94, -9.679], [1.968, 6.464, -9.49], [0.065, 1.982, -8.49], [-0.1, 9.991, -8.398], [-4.157, 6.06, -8.423], [-3.882, 10.021, -8.294], [-0.048, 5.992, -8.105], [-4.028, 4.013, -7.1], [-4.024, 8.007, -7.029], [0.106, 0.061, -7.056], [-0.025, 3.883, -7.027], [-0.042, 8.07, -6.945], [-5.96, 4.013, -5.699], [1.984, 3.993, -5.715], [2.044, 8.024, -5.738], [-2.038, 3.986, -5.736], [-2.044, 8.007, -5.68], [-2.001, 10.005, -4.164], [-6.003, 6.003, -4.164], [2.001, 6.003, -4.164], [-2.001, 2.001, -4.164], [-2.001, 6.003, -4.164], [0.0, 10.005, -2.616], [-4.002, 6.003, -2.616], [-4.002, 10.005, -2.616], [0.0, 2.001, -2.616], [0.0, 6.003, -2.616], [-4.002, 4.002, -1.308], [-4.002, 8.004, -1.308], [0.0, 0.0, -1.308], [0.0, 4.002, -1.308], [0.0, 8.004, -1.308], [-6.003, 4.002, 0.0], [2.001, 4.002, 0.0], [2.001, 8.004, 0.0], [-2.001, 4.002, 0.0], [-2.001, 8.004, 0.0], [-2.001, 10.005, 1.549], [-6.003, 6.003, 1.549], [2.001, 6.003, 1.549], [-2.001, 2.001, 1.549], [-2.001, 6.003, 1.549], [0.0, 10.005, 3.098], [-4.002, 6.003, 3.098], [-4.002, 10.005, 3.098], [0.0, 2.001, 3.098], [0.0, 6.003, 3.098], [-4.002, 4.002, 4.406], [-4.002, 8.004, 4.406], [0.0, 0.0, 4.406], [0.0, 4.002, 4.406], [0.0, 8.004, 4.406], [-5.998, 4.004, 5.714], [2.001, 4.027, 5.736], [2.0, 7.989, 5.72], [-2.002, 3.991, 5.731], [-2.006, 8.025, 5.667], [-2.001, 6.051, 7.202], [-6.003, 6.009, 7.253], [-2.028, 9.987, 7.239], [-2.016, 1.971, 7.275], [2.037, 6.022, 7.326], [-3.976, 6.041, 8.797], [-0.052, 6.126, 8.797], [0.004, 1.941, 8.828], [-0.047, 9.983, 8.835], [-3.936, 9.963, 8.884], [-0.351, 4.028, 9.905], [-4.063, 4.029, 10.06], [-7.815, 3.976, 10.232], [-4.237, 7.92, 10.266], [0.063, 8.08, 10.317], [-2.155, 3.667, 11.407], [-5.822, 4.269, 11.626], [2.651, 7.164, 11.858], [0.866, 4.71, 11.832], [-2.224, 7.785, 12.18], [-2.183, 1.379, 12.518], [-6.287, 6.626, 12.583], [-3.367, 5.68, 12.716], [-4.41, 8.898, 12.702], [0.034, 6.901, 12.709], [-1.25, 9.977, 12.725], [-0.9, 3.933, 13.603], [-3.35, 3.24, 13.91], [1.405, 4.863, 14.049], [-0.082, 1.482, 14.047], [-5.623, 4.584, 14.164], [2.432, 7.35, 14.27], [-3.104, 10.445, 14.342], [-4.625, 6.958, 14.585], [0.196, 8.627, 14.582], [-2.256, 7.902, 14.895], [-2.935, 4.995, 15.7], [0.052, 6.052, 15.732], [-4.961, 2.642, 15.754], [-4.893, 9.32, 15.769], [-1.907, 1.989, 15.761], [1.026, 2.976, 15.797], [-7.614, 4.005, 16.388], [-5.349, 5.015, 16.781], [1.994, 7.449, 16.839], [-2.738, 9.414, 17.136], [-0.25, 8.69, 17.234], [-4.302, 7.339, 17.225], [-1.816, 6.618, 17.311], [-3.238, 3.041, 17.685], [1.488, 4.632, 17.701], [-0.968, 4.11, 18.018], [-6.658, 6.063, 18.739], [-1.595, 1.079, 18.754], [-3.636, 5.408, 18.738], [0.373, 6.751, 18.76], [-4.598, 10.108, 18.767], [-5.654, 3.066, 18.754], [-2.287, 8.058, 19.48], [-0.014, 9.105, 19.838], [-4.739, 7.544, 19.809], [-1.452, 5.548, 20.194], [1.037, 4.812, 20.279], [-3.006, 3.462, 20.276], [-0.514, 2.724, 20.368], [2.071, 7.153, 20.708], [-5.236, 4.717, 20.669], [-7.656, 4.16, 21.034]]}}], "notes_on_the_results": {"notes": ["in cell 1 the two interfaces together are rich in the semiconductor's anions, as the search could choose among a face's endings and add atoms; a real contact with fewer to draw on could have another barrier", "the search could add or remove atoms at the chemical potentials given, as if from a reservoir, and the interface energy includes what that gained; had the two crystals been their only source, with pure elements left over or the alloy's proportions shifted, the same cells would give 0.88 J/m², or less if those elements reacted in turn", "along (001) this ordered alloy is a stack of pure planes, and the search tried only three of each face's four endings, so which parent compound's layer meets the contact, and a surplus of up to a plane, may come from that limit or from only a slight preference"]}, "run_times": ["structure search with the learned potential PET-MAD (156 atoms): 883 s on 16 vCPUs (AMD EPYC).", "r²SCAN relaxation in our DFT code (156 atoms): 186 s on 16 vCPUs (Intel Xeon).", "r²SCAN single point in our DFT code (156 atoms): 1,668 s on 16 vCPUs (Intel Xeon)."]}